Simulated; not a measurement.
{"step": "BOC(CF3)(CHC(CF3)(O))* → hfac* + B*", "abbreviations": {"hfac": "hexafluoroacetylacetonate, C5HO2F6"}, "face": "Rh(100)", "about": "Part of a network of reactions for the thermal atomic layer deposition of Rh on itself. The slab was cut from the crystal at rev-vdW-DF2's lattice (a = 3.811 Å), and is 7.6 Å thick, with its lowest 60% of atoms held. In rev-vdW-DF2 its surface energy is 14% above that of the lowest face that was tried, (111). In rev-vdW-DF2's tests of this slab with Cl, CO and an adatom, a finer k-mesh than the energies' moved an energy of adsorption by up to 0.01 eV (0.6%), a wider cell (where the site was the same) by 0.007 eV (0.4%), and more held layers by 0.02 eV (1.1%), where the percentages are of those energies' mean size.", "method": "Plane-wave PAW DFT in our DFT code. rev-vdW-DF2 made the structures and vibrations, from starts that learned potentials proposed, and r²SCAN+rVV10, optB88-vdW and RPBE are single points on those structures. optB88-vdW is close kin to rev-vdW-DF2, so their agreement shows little, and RPBE has no dispersion, so it binds large fragments too weakly. A star marks what is adsorbed. Each fragment is alone in its cell on a clean face, where a film that grows is crowded and rough. Energies are electronic, with no zero-point energy unless they say so. The slab is Rh125, with its lowest 75 atoms held, in a cell of 1.82 nm² by 25 Å, with a dipole correction. Its k-mesh is 2×2 shifted for structures and 3×3 shifted for energies, which are extrapolated from a Gaussian smearing of 0.2 eV. Each energy had a search for lower electronic states. rev-vdW-DF2's also tested for a magnet, and the other methods have spin only where it found one. Wavenumbers are with the slab held still, so by the reduced mass the stretch of a bond to one of its atoms is too low, by up to about half where that atom is much the lighter. Reactants and products are each at their lowest found, and apart, from runs that aren't among those timed here. Atoms count as bonded within 1.22 times the sum of their covalent radii plus 0.1 Å, and hollows of different stacking aren't told apart.", "search": "The learned potential PET-MAD began 18 scans and 40 guesses with the bonds half made, and refined the lowest, which it also tried at 24 other places. Another learned potential climbed from 32 copies of the lowest tops. DFT tried 3 of the lowest paths, and a lower one may exist. Moves between sites and conformers are taken to be faster than the step. One calculator jumped between all these structures, which is the likely cause of any warning on its trajectory's energy.", "known_errors": ["Against 15 barriers of small molecules on Ru, Rh, Ir and NiAl, derived from measurements (three are those of functionals that match molecular beams, one of them RPBE), the mean absolute error was 0.41 eV (46% of the mean size) in rev-vdW-DF2, 0.50 (55%) in r²SCAN+rVV10, 0.35 (39%) in optB88-vdW and 0.16 (18%) in RPBE. On average rev-vdW-DF2 put the 7 from the gas 0.56 eV (77%) too low, the 5 splittings on the surface 0.29 eV (31%) too low and the 3 recombinations 0.28 eV (22%) too high. In rev-vdW-DF2, 29 differences between them of over 0.2 eV (0.87 on average) were 58% off, and 86% had the right sign. So rev-vdW-DF2 missed our pass mark (0.2 eV and 25%, with differences under 50% off and 85% right in sign). RPBE met it. Trends between faces are barely tested. No measured case had a halogen, a precursor or a large ligand, or was on Mo or a silicide.", "A random 162 steps were searched again on PET-MAD alone, about three times as hard and from another seed. In rev-vdW-DF2 its top was over 0.1 eV lower (about 14% of a typical barrier) in 24, and that much higher in 11. Only 10 of the lower ones were converged saddles that lead to the products, and those were at most 0.5 eV lower.", "As a test of the program alone, VASP made r²SCAN+rVV10 single points on the same structures for 1099 steps of smaller fragments without spin. Its barriers differed from our DFT code's by a mean 0.004 eV (0.6% of their mean size), and by at most 0.03."], "outcome": "The top is a saddle that was converged on DFT's forces, with a negative curvature along its mode. DFT relaxations from its two sides gave the structures before and after it. Those could stop at 0.05 eV/Å, so either may be a shelf and no true minimum.", "top_above_the_reactants_eV": {"rev-vdW-DF2": 1.04, "r²SCAN+rVV10": 1.07, "optB88-vdW": 1.08, "RPBE": 0.98, "range": "0.10 eV, 10% of their mean size (0.04 eV without RPBE)"}, "reaction_energy_eV": {"rev-vdW-DF2": 0.15, "r²SCAN+rVV10": 0.06, "optB88-vdW": 0.16, "RPBE": 0.08, "range": "0.10 eV, 89% of their mean size (0.10 eV without RPBE)", "signs": "agree"}, "rates": {"about": "By transition-state theory, at kT/h over the highest in free energy of the top and the two sides, with no tunnelling, diffusion or count of equivalent paths. Where two fragments meet, a constant is per site, and is to be multiplied by both coverages. The adsorbate's atoms vibrate harmonically on a rigid slab, with imaginary modes and those under 50 cm⁻¹ raised to that, which understates the entropy of what is loosely bound.", "°C": [200, 300, 400], "forward": {"rev-vdW-DF2_zero_point_change_to_the_top_eV": -0.04, "rev-vdW-DF2_prefactor_over_the_top_at_300_°C_per_s": "8.3e+12", "log10_rate_constant_per_s": {"rev-vdW-DF2": [2.1, 4.1, 5.4], "r²SCAN+rVV10": [1.8, 3.8, 5.2], "optB88-vdW": [1.8, 3.8, 5.2], "RPBE": [2.9, 4.7, 5.9], "range": [1.1, 0.9, 0.7], "range_without_RPBE": [0.3, 0.3, 0.2]}}, "backward": {"rev-vdW-DF2_zero_point_change_to_the_top_eV": -0.02, "rev-vdW-DF2_prefactor_over_the_top_at_300_°C_per_s": "5.1e+12", "log10_rate_constant_per_s": {"rev-vdW-DF2": [3.4, 5.0, 6.2], "r²SCAN+rVV10": [2.0, 3.9, 5.2], "optB88-vdW": [3.1, 4.8, 6.0], "RPBE": [3.3, 5.0, 6.1], "range": [1.4, 1.1, 1.0], "range_without_RPBE": [1.4, 1.1, 1.0]}}}, "in_rev-vdW-DF2": {"apart": {"BOC(CF3)(CHC(CF3)(O))*": "B to 4 Rh; C to 1 Rh (×2); C to 2 Rh; O to 2 Rh", "B*": "B to 5 Rh", "hfac*": "O to 1 Rh (×2); C to 1 Rh (×2); C to 2 Rh"}, "along_the_path": {"before": {"eV_against_the_top_on_the_structures_mesh": -1.03, "parting_B1–O2_Å": 1.4, "bonded": "B to 4 Rh; C to 1 Rh (×2); C to 2 Rh; O to 2 Rh"}, "top": {"eV_against_the_top_on_the_structures_mesh": 0.0, "parting_B1–O2_Å": 2.0, "bonded": "B to 5 Rh; O to 1 Rh (×2); C to 1 Rh (×2); C to 2 Rh"}, "after": {"eV_against_the_top_on_the_structures_mesh": -0.35, "parting_B1–O2_Å": 2.7, "bonded": "B to 5 Rh; O to 1 Rh (×2); C to 1 Rh (×2); C to 2 Rh"}}, "at_the_top": {"bonds_to_the_slab_Å": {"B1–Rh(s)": [2.03, 2.04, 2.07, 2.09, 2.33], "O2–Rh(s)": [2.18], "C3–Rh(s)": [2.1], "C4–Rh(s)": [2.3, 2.45], "C6–Rh(s)": [2.16], "O7–Rh(s)": [2.01]}, "own_bonds_Å": {"O2–C3": 1.36, "C3–C4": 1.47, "C4–C6": 1.46, "C6–O7": 1.33, "C6–C8": 1.54, "C8–F9": 1.36, "C8–F10": 1.35, "C8–F11": 1.35, "C3–C12": 1.54, "C12–F13": 1.35, "C12–F14": 1.36, "C12–F15": 1.36}, "bader_charge_e": -0.68, "bader_charges_e": {"B1": 0.39, "O2": -0.97, "C3": 0.56, "C4": -0.11, "C6": 0.62, "O7": -0.97, "C8": 1.74, "F9": -0.64, "F10": -0.61, "F11": -0.64, "C12": 1.75, "F13": -0.64, "F14": -0.61, "F15": -0.64}, "work_function_eV": {"clean": 5.37, "with_it": 5.7}, "d_band_centre_of_the_bonded_atoms_when_clean_eV": -1.78, "largest_move_of_a_slab_atom_Å": 0.21, "wavenumbers_cm-1": "308i 45 53 56 60 63 76 113 147 189 210 223 248 295 303 356 367 384 439 457 493 509 545 550 560 569 606 642 684 723 766 794 893 973 1020 1062 1074 1092 1103 1158 1196 1210 1257 1378 3077", "structure_Å": "B1 0.00 0.00 0.51; O2 0.45 -1.14 2.09; C3 -0.86 -1.51 2.15; C4 -1.33 -2.89 2.08; H5 -2.33 -3.02 2.50; C6 -0.52 -4.09 2.10; O7 0.81 -4.08 2.01; C8 -1.01 -5.20 3.05; F9 -0.52 -6.42 2.72; F10 -0.60 -4.93 4.31; F11 -2.36 -5.30 3.08; C12 -1.62 -0.66 3.19; F13 -1.37 0.66 3.07; F14 -1.22 -1.04 4.43; F15 -2.96 -0.85 3.13; Rh(s) -0.05 -0.01 -1.82; Rh(s) -1.53 -1.38 0.16; Rh(s) -1.44 1.41 0.07; Rh(s) 1.41 -1.43 0.15; Rh(s) 1.38 1.43 0.07; Rh(s) -1.40 -4.11 0.13; Rh(s) 1.32 -4.08 0.07"}}, "notes": ["Whatever has over nine atoms other than H is in a wider cell than the rest. Each energy is taken against its own cell's clean slab."], "run_times": ["a search for a fragment's poses with the learned potential PET-MAD (140 atoms): 1,197 s on 16 vCPUs (AMD EPYC).", "a search for a step's saddles with the learned potential PET-MAD (140 atoms): 3,022 s on 16 vCPUs (AMD EPYC).", "rev-vdW-DF2 search for a saddle and its ends in our DFT code, with the learned potential PET-MAD choosing the steps (140 atoms): 4,291 s on 16 vCPUs (Intel Xeon).", "rev-vdW-DF2 relaxation of a slab in our DFT code (125 atoms): 209 s on 16 vCPUs (Intel Xeon).", "a run of our DFT code that needed more memory, 2 runs (125 to 140 atoms): 468 to 912 s each on 16 vCPUs (Intel Xeon).", "rev-vdW-DF2 single point on a slab in our DFT code, with a search for lower electronic states, 2 runs (125 to 140 atoms): 637 to 1,073 s each on 32 vCPUs (AMD EPYC, Intel Xeon).", "r²SCAN+rVV10 single point on a slab in our DFT code, with a search for lower electronic states, 2 runs (125 to 140 atoms): 405 to 561 s each on 16 vCPUs (AMD EPYC, Intel Xeon).", "optB88-vdW single point on a slab in our DFT code, with a search for lower electronic states, 2 runs (125 to 140 atoms): 151 to 219 s each on 16 vCPUs (AMD EPYC, Intel Xeon).", "RPBE single point on a slab in our DFT code, with a search for lower electronic states, 2 runs (125 to 140 atoms): 186 to 285 s each on 16 vCPUs (AMD EPYC, Intel Xeon).", "rev-vdW-DF2 single point on a slab in our DFT code, with a search for lower electronic states (125 atoms): 210 s on 16 vCPUs (Intel Xeon).", "searches for saddles and their ends with a learned potential, and not DFT (140 atoms): 25 s on one shared H100.", "rev-vdW-DF2 force constants of an adsorbate by finite differences in our DFT code, 3 runs (140 atoms): 1,364 to 3,577 s each on 16 vCPUs (AMD EPYC, Intel Xeon)."]}